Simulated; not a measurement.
{"formula": "Zn2Si2As3P", "space_group": "C2", "property": "point defect", "of": {"defect": "interstitial H"}, "method": {"name": "HSE06 supercell at one k-point, with the atoms held where r²SCAN left them after a search in PBEsol, and corrected for its size", "program": "VASP 6.6.1, with our DFT code for the band gap and the permittivities, and pydefect 0.10.1 for the correction", "known_error": "Hydrogen's levels were 0.09 eV from measured ones on average in eight semiconductors."}, "notes": ["Charges from +1 to −1 were calculated, in a supercell of 48 atoms whose images lie 10.3 Å apart. There, at one mean-value k-point, away from Γ, VASP relaxed eleven defect structures with PBEsol, and then, with r²SCAN, the best at each charge that the defect held. A relaxation stops, often at its first step in the second functional, once it is predicted to gain under 4 meV more in the first or 8 meV in the second, and that gain is counted. One that runs out of steps may have up to 50 meV left. The size correction (after Kumagai and Oba) uses a static permittivity of 12.2 to 12.3 by axis.", "Only its likeliest places were calculated, so a lower one may have been missed. Only the nearest neighbours are listed, so longer bonds may be left out.", "The remaining notes are on the crystal's structure and ground state.", "The gap in r²SCAN is typically 20 to 30% too narrow, by our tests."], "values": {"host_band_gap_eV": 1.79, "stable_charges": [1, -1], "transition_levels": [{"charges": "+1/-1", "above_valence_band_eV": 1.01, "below_conduction_band_eV": 0.78}]}, "structure": {"cell": {"a": 12.112, "b": 5.557, "c": 5.537, "beta": 116.85}, "sites": [["Zn", "4c", 0.1212, 0, 0.8621], ["Si", "4c", 0.1232, 0.514, 0.3786], ["As", "2a", 0, 0.2726, 0], ["As", "4c", 0.2499, 0.7599, 0.2611], ["P", "2b", 0, 0.74, 0.5]], "relaxed_in": "r²SCAN", "starting_structure": "a calculated one from the Materials Project"}, "ground_state": {"method": "r²SCAN", "program": "our DFT code", "energy_above_hull_meV_per_atom": 4, "magnetic_order": "none"}, "notes_on_the_results": {"notes": ["VASP then ran HSE06 on two of the defect's structures and on the perfect cell, with the atoms held. Those are the states that were stable in r²SCAN or might become so, and the hybrid hasn't tested any other charge. The valence-band top is the perfect cell's highest level, moved by r²SCAN's step from its k-point to the true top, and the gap of 1.8 eV is HSE06's by our DFT code.", "As the Fermi level rises through the gap, the defect's charge goes from +1 to −1. (+1/−1) lies 1.01 eV above the valence-band top and 0.78 eV below the conduction-band bottom. It takes more than one electron at once (negative U), and there the charge 0 lies 0.75 eV higher by a hydrogen-like estimate.", "Counting from the valence-band top, the study from r²SCAN's energies, in the same gap, has (+1/−1) at 0.94 eV.", "At a charge of +1, it has 1 P at 1.43 Å. At a charge of −1, it has 1 Si at 1.50 Å."]}, "run_times": {"this_property": ["Our DFT code, r²SCAN single point (8 atoms, 60 k-points): 9 s on 4 vCPUs (AMD EPYC).", "Our DFT code, HSE06 single point with band energies (8 atoms, 5×5×5 k-mesh, bands at 3 k-points): 1.8 min on 16 vCPUs (AMD EPYC).", "Our DFT code, r²SCAN single point with band energies (8 atoms, 135 k-points, bands at 4 k-points): 13 s on 4 vCPUs (AMD EPYC).", "Our DFT code, r²SCAN DFPT Γ-point phonons, permittivity and Born charges with their ground state (8 atoms, 128 k-points, 9×9×9 k-mesh for the density and further k-points of its own for the field's response): 88 s on 16 vCPUs (AMD EPYC).", "pydefect, finite-size charge corrections, 13 runs: 2 to 3 s each on 4 vCPUs, summing to 27 s.", "Its runs, timed or not, include those on the perfect crystal, and the semilocal search for the defect's structures."]}}